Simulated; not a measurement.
{"formula": "Tl2TeSe3", "space_group": "C2/c", "property": "electric field gradients and quadrupole couplings", "method": {"name": "r²SCAN+rVV10", "program": "dft", "known_error": "These runs use's own PAW data, which differ from the ground state's."}, "notes": ["The gradients are for atoms at rest. Vzz is the tensor's principal value of largest size. A site's number counts its element's sites in the structure's order.", "Spin–orbit coupling is left out, which can move the gradients at and beside Tl and Te. In our tests it moved some heavy elements' by next to nothing, and Bi's in Bi₂Se₃ by over half.", "We haven't compared a gradient at Tl with measurement, so the known error doesn't cover it."], "caution": "Some of these results are doubtful; see the notes after them.", "values": {"sites": {"Tl": {"Vzz_1e21_V_per_m2": 8.44, "asymmetry": 0.38}, "Te": {"Vzz_1e21_V_per_m2": 8.99, "asymmetry": 0.91}, "Se1": {"Vzz_1e21_V_per_m2": 46.0, "asymmetry": 0.25, "Vzz_axis": "along b (towards a neighbouring Te)"}, "Se2": {"Vzz_1e21_V_per_m2": -20.7, "asymmetry": 0.23, "Vzz_axis": "at 84° to its shortest bond (to Te)"}}}, "structure": {"cell": {"a": 14.433, "b": 6.229, "c": 8.217, "beta": 106.32}, "sites": [["Tl", "8f", 0.1773, -0.0097, 0.0917], ["Te", "4e", 0, 0.454, 0.25], ["Se", "4e", 0, 0.0408, 0.25], ["Se", "8f", 0.1393, 0.4864, 0.0665]], "relaxed_in": "r²SCAN+rVV10", "starting_structure": "a calculated one from the Alexandria database"}, "ground_state": {"method": "r²SCAN+rVV10", "program": "dft", "energy_above_hull_meV_per_atom": 40, "magnetic_order": "none"}, "notes_on_the_results": {"notes": ["By Löwdin's projections in the DFT code, Se1's p orbital along the axis of Vzz holds 1.13 electrons, and the two across it 1.63 each on average; Se2's p orbital along the axis of Vzz holds 1.62 electrons, and the two across it 1.41 each on average. These counts move charge from anions to cations, so they compare only between sites with like neighbours, and to about 0.03 electron. In our tests such counts followed large changes of a gradient, but not always those of about 10%.", "At Tl and Te, a coarser mesh of k-points may change the gradient by up to a quarter, or by 0.04 × 10²¹ V/m² where it is small.", "Where the asymmetry is near 1, Vzz's sign and axis say little.", "The remaining notes are on the crystal's structure and ground state.", "The crystal lies 40 meV per atom above another structure of this formula, one built by analogy in space group Pnma.", "The ground state's bands, in r²SCAN+rVV10, touch or overlap only slightly, and that functional can close a real gap."]}, "run_times": {"this_property": ["r²SCAN+rVV10 single point with electric field gradients (12 atoms, 540 k-points): 42 s on 16 vCPUs (Intel Xeon).", "r²SCAN+rVV10 single point with electric field gradients on a coarser k-mesh as a check (12 atoms, 240 k-points): 76 s on 4 vCPUs (Intel Xeon).", "r²SCAN+rVV10 single point (12 atoms, 120 k-points): 21 s on 16 vCPUs (Intel Xeon).", "Together these used 22 vCPU-minutes."]}}